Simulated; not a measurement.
{"formula": "Zn8TeSe7", "space_group": "F-43m", "property": "point defect", "of": {"defect": "interstitial Se"}, "method": {"name": "r²SCAN supercell at one k-point, searched from several starting structures in PBEsol, corrected for its size, and set against HSE06's band edges, with the energies of the states that are stable or nearly so from a larger supercell of 128 atoms", "program": "VASP 6.6.1, with our DFT code for the band edges and the permittivity, and pydefect 0.10.1 for the correction", "known_error": "This sort of defect wasn't checked systematically, but donors' levels deeper than 0.1 eV were 0.4 eV from measured ones on average, and anion vacancies' 0.6 eV; formation energies were 0.5 eV off for Schottky and Frenkel pairs, nearly all in halides, and a like calculation of neutral oxygen vacancies was 0.8 eV off; those tests had no larger supercell."}, "notes": ["The remaining notes are on the crystal's structure and ground state.", "The gap in r²SCAN is typically 20 to 30% too narrow, by our tests.", "With spin–orbit coupling a gap in r²SCAN is usually too narrow, so it needn't be nearer the real one than the gap without."], "caution": "Some of these results are doubtful; see the notes after them.", "values": {"host_band_gap_eV": 2.12, "stable_charges": [2, 1, 0], "transition_levels": [{"charges": "+2/+1", "above_valence_band_eV": 0.1, "below_conduction_band_eV": 2.03}, {"charges": "+1/0", "above_valence_band_eV": 0.27, "below_conduction_band_eV": 1.86}], "formation_energy_with_fermi_level_at_valence_band_top_eV": {"+2": 2.34, "+1": 2.44, "0": 2.71, "-1": 5.69, "-2": 7.28}, "formation_energy_with_fermi_level_in_mid_gap_eV": 2.71, "growth_for_these_energies": {"favours_the_defect": "most", "chemical_potentials_from_elements_at_0_K_eV": {"Se": -0.56}, "in_equilibrium_with": ["the phases into which the crystal would decompose, in its place", "elemental Te", "solid ZnSe from the Materials Project"]}, "opposite_growth": {"chemical_potentials_from_elements_at_0_K_eV": {"Se": -1.7}, "in_equilibrium_with": ["the phases into which the crystal would decompose, in its place", "elemental Zn", "solid ZnTe from the Materials Project"], "adds_to_formation_energy_eV": 1.14}, "unpaired_electrons": {"+2": 0, "+1": 1, "0": 0}, "capture_of_a_carrier": {"charge_before": 1, "captures": "electron", "zero_phonon_line_eV": 1.86, "relaxation_energy_eV": 0.26, "mean_phonon_energy_meV": 22, "huang_rhys_factor": 12.2, "classical_barrier_to_nonradiative_capture_eV": 2.41, "emission_peak_if_radiative_eV": 1.59, "emission_width_at_300_K_eV": 0.28}}, "structure": {"cell": {"a": 11.449}, "sites": [["Zn", "16e", 0.1299, 0.1299, 0.1299], ["Zn", "16e", 0.6247, 0.6247, 0.6247], ["Te", "4a", 0, 0, 0], ["Se", "4b", 0.5, 0.5, 0.5], ["Se", "24g", 0.5005, 0.25, 0.25]], "relaxed_in": "r²SCAN", "starting_structure": "an ordered model of a disordered alloy, made by putting other elements into a structure from the Materials Project or the Crystallography Open Database and relaxing it with the learned potential PET-OMat"}, "ground_state": {"method": "r²SCAN", "program": "our DFT code", "energy_above_hull_meV_per_atom": 13, "magnetic_order": "none"}, "notes_on_the_results": {"notes": ["Charges from +2 to −2 were calculated, in a supercell of 64 atoms whose images lie 11.4 Å apart. There, at one mean-value k-point, away from Γ, VASP relaxed 41 defect structures with PBEsol, and then, with r²SCAN, the best at each charge that the defect held. A relaxation stops, often at its first step in the second functional, once it is predicted to gain under 4 meV more in the first or 8 meV in the second, and that gain is counted. One that runs out of steps may have up to 50 meV left. The size correction (after Kumagai and Oba) uses a static permittivity of 9.7.", "Aligned by the mean electrostatic potential, HSE06's valence-band top lies 0.31 eV below r²SCAN's, and its conduction-band bottom 0.22 eV above r²SCAN's, whose gap is 1.60 eV with the supercell's settings. These values leave out spin–orbit coupling, which narrows the ground state's gap by 0.16 eV. Unless it is said below, a deep level stays put while those edges move, so its depth changes by that edge's shift.", "With r²SCAN, VASP also relaxed the states that are stable or nearly so in a larger supercell, of 128 atoms whose images lie 16.2 Å apart, and corrected them likewise. That changed their energies by +0.07 eV at +2, +0.07 eV at +1 and +0.02 eV at 0. The results include those changes, while the structures, the relaxation that follows a capture and any other state's energy are the first cell's. Counting from the valence-band top, the first cell alone gave (+2/+1) at 0.10 eV; (+1/0) at 0.32 eV.", "No negative state was found to be stable in the gap (though the crossing (0/−2) lies only 0.16 eV inside the conduction band).", "At a charge of 0, it has 1 Se at 2.33 Å and 2 Zn at 2.36 to 2.48 Å, and one Se atom has moved 1.2 Å away from it. At a charge of +1, with one unpaired electron and 52% of the atoms' spin on two Se, it has 1 Se at 2.30 Å and 2 Zn at 2.43 to 2.60 Å, and one Se atom has moved 1.3 Å away from it. At a charge of +2, it has 1 Se at 2.36 Å, 1 Zn at 2.37 Å and 1 Te at 2.63 Å, and one Zn atom has moved 1.1 Å away from it.", "At a charge of −2 it or the atoms near it can rearrange, but the best such structure that was found misses being stable by 0.32 eV where it comes nearest: it has 4 Zn at 2.39 Å.", "These energies put the crystal 13 meV per atom above its competing phases of other formulas, which is within the functional's error, so it is taken as level with them, which narrows the chemical potentials' range or fixes them. From its element at 0 K, whatever else that would form, it costs 0.57 eV less.", "At a charge of +1 the defect can capture an electron from the conduction-band bottom, which frees 1.86 eV. The atoms then move, by 3.3 amu^½ Å in mass-weighted distance, and give 0.26 eV to phonons, so the emission peaks at 1.59 eV. Of that relaxation, 0.07 eV is the correction for the cell's size, mostly for the ions' polarisation beyond it. The motion and its forces are only those within the cell. By the forces that set off that motion, the phonons' mean energy is 22 meV, and so the Huang–Rhys factor is 12. That makes the band 0.18 eV wide at half its height in the cold, and 0.28 eV at 300 K. The two states' parabolas cross 2.4 eV up, which is the classical barrier to capture without light. Any error in HSE06's gap passes into these energies. Stiff modes rule the phonons' mean energy, so the Huang–Rhys factor is a lower bound. In our tests in GaN, this method's emission peaks were 0.15 to 0.9 eV too low.", "That near the valence-band top, and at so high a charge, (+2/+1) may not lie in the gap at all, given the error of the correction for the cell's size.", "The level (+2/+1) lies inside r²SCAN's own valence band, and would leave the gap if it moved with that edge to HSE06's. The level (+1/0) lies inside r²SCAN's own valence band, and would leave the gap if it moved with that edge to HSE06's. The charge +1 is stable by only 0.08 eV, which is within this method's error, so it may not be stable at all. Each charge's spin was chosen in PBEsol, at a k-point that splits degenerate levels, so a higher one may be the true one. Only its likeliest places were calculated, so a lower one may have been missed. Only the nearest neighbours are listed, so longer bonds may be left out."]}, "run_times": {"this_property": ["Our DFT code, r²SCAN single point (16 atoms, 3×3×3 k-mesh): 9 s on 4 vCPUs (Intel Xeon 6975P-C).", "Our DFT code, HSE06 single point with band energies (16 atoms, 3×3×3 k-mesh, bands at 1 k-point): 46 s on 16 vCPUs (AMD EPYC).", "Our DFT code, r²SCAN single point with band energies (16 atoms, 4×4×4 k-mesh, bands at 4 k-points): 11 s on 4 vCPUs (AMD EPYC).", "Our DFT code, r²SCAN DFPT Γ-point phonons, permittivity and Born charges with their ground state (16 atoms, 4×4×4 k-mesh, 4×4×4 k-mesh for the density and further k-points of its own for the field's response): 81 s on 16 vCPUs (AMD EPYC).", "pydefect, finite-size charge corrections, 35 runs: 1 to 3 s each on 4 vCPUs, summing to 75 s.", "Its runs, timed or not, include those on the perfect crystal, and any on an element, but not those behind its hull of competing phases."]}}